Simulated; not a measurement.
{"formula": "CuP4O11", "space_group": "P-1", "property": "band gap and magnetic moments under pressure", "method": {"name": "r²SCAN, from cells of slightly less and more volume with the shape and atoms relaxed, at 0 K", "program": "dft", "known_error": "In our tests of r²SCAN on nine mostly stiff crystals without moments, the gap's dE/d ln V was on average 1.0 eV from the measured one and its dE/dP 7 meV per GPa, though a soft crystal's error per GPa can be many times that, and those tests say nothing of a magnet's slopes."}, "notes": ["The remaining notes are on the crystal's structure and ground state.", "r²SCAN can choose the wrong magnetic order, or give one to a crystal that really has none."], "caution": "Some of these results are doubtful; see the notes after them.", "structure": {"cell": {"a": 9.212, "b": 9.274, "c": 10.53, "alpha": 69.52, "beta": 70.53, "gamma": 89.46}, "sites": [["Cu", "2i", 0.227, 0.2733, 0.4994], ["Cu", "2i", 0.2551, 0.7734, 0.9842], ["P", "2i", 0.0924, 0.2385, 0.0953], ["P", "2i", 0.0937, 0.4528, 0.2514], ["P", "2i", 0.0944, 0.9019, 0.2367], ["P", "2i", 0.2381, 0.5845, 0.6125], ["P", "2i", 0.2554, 0.9195, 0.4371], ["P", "2i", 0.4103, 0.0937, 0.7143], ["P", "2i", 0.4189, 0.2364, 0.9296], ["P", "2i", 0.4503, 0.5808, 0.777], ["O", "2i", 0.0407, 0.7231, 0.9487], ["O", "2i", 0.0559, 0.198, 0.6879], ["O", "2i", 0.0731, 0.0797, 0.2224], ["O", "2i", 0.0788, 0.3522, 0.401], ["O", "2i", 0.0818, 0.5258, 0.7477], ["O", "2i", 0.1538, 0.3566, 0.1462], ["O", "2i", 0.1746, 0.0373, 0.4837], ["O", "2i", 0.1909, 0.6046, 0.1761], ["O", "2i", 0.1934, 0.9114, 0.0897], ["O", "2i", 0.1972, 0.8589, 0.3393], ["O", "2i", 0.2377, 0.24, 0.9611], ["O", "2i", 0.2549, 0.5307, 0.4948], ["O", "2i", 0.2485, 0.7674, 0.5705], ["O", "2i", 0.2924, 0.9581, 0.808], ["O", "2i", 0.3355, 0.6305, 0.8848], ["O", "2i", 0.3658, 0.536, 0.681], ["O", "2i", 0.3793, 0.2203, 0.5969], ["O", "2i", 0.3992, 0.323, 0.3154], ["O", "2i", 0.433, 0.9722, 0.3543], ["O", "2i", 0.4642, 0.1543, 0.0534], ["O", "2i", 0.4708, 0.1743, 0.8036], ["O", "2i", 0.4884, 0.4109, 0.8576]], "relaxed_in": "r²SCAN", "starting_structure": "a measured one from the Crystallography Open Database"}, "values": {"gap_slope_with_pressure_meV_per_GPa": -17.9, "gap_slope_with_log_volume_eV": 0.59, "least_direct_gap_slope_with_log_volume_eV": 0.68, "log_moment_slope_with_log_volume": -0.02, "hydrostatic_bulk_modulus_GPa": 32.8}, "ground_state": {"method": "r²SCAN", "program": "dft", "energy_above_hull_meV_per_atom": 0, "band_gap_eV": 1.48, "magnetic_order": "ferromagnetic", "kind_of_order_is_decided_in_this_method": false}, "notes_on_the_results": {"notes": ["With 2% less and more volume (steps of 0.02 in ln V), and the shape and atoms relaxed, in the same magnetic order, the pressure changes by +0.69 and −0.62 GPa, which is a bulk modulus of 32.8 GPa. Each 1% of volume changes a by 0.30%, b by 0.30% and c by 0.47%, and the angles too.", "The r²SCAN gap changes by −12 meV when squeezed and by +12 meV when stretched, so dE/d ln V is 0.59 eV and dE/dP is −17.9 meV per GPa.", "The least direct gap changes by −11 meV when squeezed and by +16 meV when stretched, so its dE/d ln V is 0.68 eV and its dE/dP is −20.7 meV per GPa.", "The integral of the spin density's size, which is 0.07 μB per atom, changes by +0.04% when squeezed and by −0.04% when stretched, so d ln m/d ln V is −0.02. The net moment doesn't change.", "A slope of under 1 eV in the volume is within the method's error, so even its sign is unsure.", "The remaining notes are on the crystal's structure and ground state.", "The magnetic order is undecided, since the lowest states are too close to rank with confidence.", "Without a U, the gap in r²SCAN of a compound with moments on an open d shell can be several times too narrow."]}, "run_times": {"this_property": ["r²SCAN relaxation in a fixed cell, 11 runs (64 atoms, 48 k-points, spin-polarised): from 2.3 min (2 steps) to 6.3 min (8 steps) on 16 vCPUs (AMD EPYC), summing to 51 min.", "r²SCAN single point with band energies, 3 runs (64 atoms, 48 k-points, spin-polarised): from 2.4 min (bands at 66 k-points) to 2.6 min (bands at 65 k-points) on 16 vCPUs (AMD EPYC), summing to 7.5 min.", "Together these used 16 vCPU-hours."]}}